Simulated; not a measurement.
{"formula": "CaCu2O4", "space_group": "I4_1/a", "property": "Seebeck coefficient against doping and temperature", "of": {"carriers": "electrons"}, "method": {"name": "Boltzmann equation at a constant relaxation time, on r²SCAN's bands with spin–orbit coupling", "program": "The DFT code and BoltzTraP2 26.3.1", "known_error": "In our tests on 18 doped crystals with gaps under 1 eV in r²SCAN, it missed 76 measured coefficients by 24 μV/K in the median, and nine in ten by under 100."}, "notes": ["BoltzTraP2 interpolated the bands from 71 k-points that symmetry leaves distinct, and misses further points near the edges by about 1 meV.", "Each mass is that of one parabolic band with as many electrons and the same conductivity or Seebeck coefficient. Those are of the electrons alone, and count the undoped crystal's own among them.", "The values without an axis are for grains of all orientations side by side.", "While one sign of carrier conducts, the coefficient depends on how the relaxation time changes with energy, and not on its length. The second set of values has scattering in proportion to the density of states, which in doped crystals missed measurements by more, nearly always falling short, and sometimes had the wrong sign.", "The highest power factor is sought among the dopings of 10¹⁷ to 10²¹ per cm³ that give the coefficient the carriers' own sign, and leave the Fermi level within 0.5 eV of the gap.", "Doping only moves the Fermi level in the static crystal's bands, which is crude at 10²¹ per cm³. Phonon drag and polarons are left out, and whether the crystal can be so doped or so heated isn't calculated.", "The remaining notes are on the crystal's structure and ground state.", "In our tests on oxides and fluorides of Cu or Ag that is beyond divalent, the gap in r²SCAN was typically 45 to 65% narrower than HSE06's, which may itself be too wide."], "caution": "Some of these results are doubtful; see the notes after them.", "values": {"net_doping_per_cm3": [1e+18, 1e+19, 1e+20, 1e+21], "seebeck_coefficient_microvolt_per_K": {"300 K": [-628, -430, -236, -77], "600 K": [-703, -511, -314, -130], "900 K": [-378, -497, -356, -164]}, "seebeck_coefficient_with_scattering_by_density_of_states_microvolt_per_K": {"300 K": [-585, -388, -197, -47], "600 K": [-662, -466, -269, -86], "900 K": [-532, -489, -309, -117]}, "seebeck_coefficient_by_axis_microvolt_per_K": {"a": {"300 K": [-624, -426, -232, -71], "600 K": [-694, -503, -306, -120], "900 K": [-370, -487, -345, -153]}, "c": {"300 K": [-652, -454, -259, -96], "600 K": [-734, -543, -346, -159], "900 K": [-404, -528, -387, -193]}}, "conductivity_over_relaxation_time_1e18_per_ohm_m_s": {"300 K": [0.011, 0.11, 1.1, 10], "600 K": [0.01, 0.1, 0.99, 9.2], "900 K": [0.047, 0.1, 0.85, 7.7]}, "conductivity_over_relaxation_time_by_axis_1e18_per_ohm_m_s": {"a": {"300 K": [0.013, 0.13, 1.3, 12], "600 K": [0.012, 0.12, 1.2, 10], "900 K": [0.054, 0.11, 0.96, 8.4]}, "c": {"300 K": [0.0054, 0.054, 0.56, 6.8], "600 K": [0.0064, 0.063, 0.64, 6.9], "900 K": [0.035, 0.074, 0.63, 6.3]}}, "undoped_seebeck_coefficient_microvolt_per_K": {"600 K": -452, "900 K": -335}, "undoped_seebeck_coefficient_with_scattering_by_density_of_states_microvolt_per_K": {"600 K": -791, "900 K": -531}, "undoped_seebeck_coefficient_by_axis_microvolt_per_K": {"a": {"600 K": -448, "900 K": -327}, "c": {"600 K": -464, "900 K": -360}}, "undoped_conductivity_over_relaxation_time_1e18_per_ohm_m_s": {"600 K": 0.0013, "900 K": 0.044}, "undoped_conductivity_over_relaxation_time_by_axis_1e18_per_ohm_m_s": {"a": {"600 K": 0.0016, "900 K": 0.05}, "c": {"600 K": 0.00084, "900 K": 0.032}}, "undoped_carriers_of_each_sign_per_cm3": {"600 K": 1e+17, "900 K": 4e+18}, "fermi_level_above_the_conduction_band_bottom_eV": {"300 K": [-0.13, -0.07, 0.0, 0.12], "600 K": [-0.3, -0.19, -0.06, 0.1], "900 K": [-0.39, -0.32, -0.15, 0.06]}, "conductivity_mass_in_electron_masses": {"300 K": [2.6, 2.6, 2.6, 2.8], "600 K": [2.8, 2.8, 2.8, 3.1], "900 K": [3.3, 3.3, 3.3, 3.7]}, "seebeck_mass_in_electron_masses": {"300 K": [2.8, 2.8, 2.8, 2.7], "600 K": [2.7, 2.7, 2.7, 2.5], "900 K": [2.5, 2.5, 2.5, 2.3]}, "highest_power_factor_over_relaxation_time_1e10_W_per_m_K2_s": {"300 K": 7.3, "600 K": 16, "900 K": 21}, "doping_at_that_power_factor_per_cm3": {"300 K": 3e+20, "600 K": 7e+20, "900 K": 8e+20}, "seebeck_coefficient_at_that_power_factor_microvolt_per_K": {"300 K": -145, "600 K": -161, "900 K": -179}, "gap_of_these_bands_eV": 0.97}, "structure": {"origin_choice": 2, "cell": {"a": 5.706, "c": 9.391}, "sites": [["Ca", "4a", 0, 0.25, 0.125], ["Cu", "8d", 0, 0, 0.5], ["O", "16f", 0.1423, 0.0246, 0.3257]], "relaxed_in": "r²SCAN", "starting_structure": "a calculated one from the Materials Project"}, "ground_state": {"method": "r²SCAN", "program": "dft", "energy_above_hull_meV_per_atom": 0, "magnetic_order": "none"}, "notes_on_the_results": {"notes": ["The undoped crystal's own electrons and holes change the coefficient by 10 μV/K or more up to 10¹⁹ per cm³ at 900 K, and the second set's often at heavier doping and lower temperature too. Those values hang on the gap, and on giving electrons and holes the same relaxation time. r²SCAN usually makes a gap too narrow.", "The bands have a gap of 0.97 eV, against a gap of 0.97 eV without spin–orbit coupling.", "Within 0.3 eV of their bottom, the conduction bands have minima at Γ (one valley).", "The undoped values hang on the gap, and the coefficient above all on the assumption that electrons and holes have the same relaxation time. At 600 K the coefficient can be tens of μV/K off, since the sums count no state over 18 kT from the Fermi level. At 300 K the gap is too wide for the sums to give them.", "The remaining notes are on the crystal's structure and ground state.", "Learned potentials relaxed some other structures of this formula and put them higher, and DFT didn't calculate them, so one may still be lower."]}, "run_times": {"this_property": ["r²SCAN+SOC single point with band energies, 2 runs (14 atoms, 5×5×5 k-mesh): 18 s (bands at 39 k-points) and 23 s (bands at 72 k-points) on 16 vCPUs (AMD EPYC).", "BoltzTraP2, band interpolation and Boltzmann transport (14 atoms, 15 bands, 71 irreducible k-points): 7 s on 4 vCPUs (AMD EPYC).", "BoltzTraP2, band interpolation and search for valleys (14 atoms, 15 bands, 71 irreducible k-points): 3 s on 4 vCPUs (AMD EPYC).", "Together these used 12 vCPU-minutes."]}}